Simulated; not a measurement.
{"formula": "Sc3Ag2Zn4", "space_group": "C2/m", "property": "Bader charges", "method": {"name": "r²SCAN, with Bader's analysis of the density", "program": "our DFT code", "known_error": "In our tests on over 100 crystals, our DFT code's and VASP's mean charges of an element differed by 0.01 e in the median, and by about 0.3 e at most, in perchlorates, where our DFT code's match a calculation with all the electrons."}, "notes": ["Sites are numbered by element in the order of the structure's list, and are given only where an element's atoms differ by 0.05 e or more.", "A Bader charge is not an oxidation state: in a salt it's usually smaller, and in an alloy it also counts how the atoms share the space.", "Our own script averages the atoms' charges, and gives any maximum of the density on a bond between two like atoms of a non-metal or metalloid to those atoms.", "Electrons between the atoms, as in an electride, count as an atom's unless the density has a maximum there."], "structure": {"cell": {"a": 9.915, "b": 4.431, "c": 8.306, "beta": 118.7}, "sites": [["Sc", "2a", 0, 0, 0], ["Sc", "4i", 0.332, 0, 0.3346], ["Ag", "4i", 0.3914, 0, 0.7264], ["Zn", "4i", 0.0516, 0, 0.3904], ["Zn", "4i", 0.2761, 0, 0.949]], "relaxed_in": "r²SCAN", "starting_structure": "a calculated one from the Alexandria database"}, "values": {"mean_charges_e": {"Sc": 1.54, "Ag": -1.13, "Zn": -0.59}, "charges_of_unlike_sites_e": {"Zn1": -0.56, "Zn2": -0.62}, "mean_basin_volumes_Å3": {"Sc": 12.0, "Ag": 23.9, "Zn": 19.1}}, "ground_state": {"method": "r²SCAN", "program": "our DFT code", "energy_above_hull_meV_per_atom": 47, "magnetic_order": "none"}, "run_times": {"this_property": ["Our DFT code, r²SCAN single point with Bader charges (9 atoms, 576 k-points): 18 s on 16 vCPUs (AMD EPYC)."]}}